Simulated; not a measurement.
{"formula": "KMoBr6", "space_group": "C2/c", "property": "electric field gradients and quadrupole couplings", "method": {"name": "r²SCAN+U+rVV10 (U = 2.7 eV on Mo)", "program": "dft", "known_error": "In our tests on 74 crystals, none a known magnet or with a U, 83 quadrupole couplings lay typically 10% from the measured ones, but small ones can be far off, and in four salts with nearly degenerate d orbitals Fe's Mössbauer splittings were mostly 1.6 to 3 times too large."}, "notes": ["The gradients are for atoms at rest. Vzz is the tensor's principal value of largest size. A coupling is the size of eQVzz/h, for the isotope's tabulated quadrupole moment Q (Stone, IAEA, INDC(NDS)-0833, 2021). A site's number counts its element's sites in the structure's order.", "The gradients are those of the magnetic state, whose order, uneven filling of the orbitals or slight distortion can give a site a gradient or an asymmetry that the structure's symmetry forbids. Where it makes a site's atoms differ, the largest is given. An NQR line leaves out the hyperfine field of that order, which would split it.", "The remaining notes are on the crystal's structure and ground state.", "r²SCAN+U+rVV10 can choose the wrong magnetic order, or give one to a crystal that really has none."], "caution": "Some of these results are doubtful; see the notes after them.", "values": {"sites": {"K": {"Vzz_1e21_V_per_m2": -0.23, "asymmetry": 0.55, "isotope": "39K", "quadrupole_coupling_size_MHz": 0.333, "highest_NQR_line_MHz": 0.175}, "Mo": {"Vzz_1e21_V_per_m2": 7.99, "asymmetry": 0.98, "isotope": "95Mo", "quadrupole_coupling_size_MHz": 4.25, "highest_NQR_line_MHz": 1.13}, "Br1": {"Vzz_1e21_V_per_m2": 19.7, "asymmetry": 0.29, "Vzz_axis": "towards a neighbouring Mo", "isotope": "79Br", "quadrupole_coupling_size_MHz": 147, "highest_NQR_line_MHz": 74.3}, "Br2": {"Vzz_1e21_V_per_m2": 25.3, "asymmetry": 0.76, "Vzz_axis": "towards a neighbouring Mo", "isotope": "79Br", "quadrupole_coupling_size_MHz": 189, "highest_NQR_line_MHz": 103}, "Br3": {"Vzz_1e21_V_per_m2": 26.6, "asymmetry": 0.38, "Vzz_axis": "towards a neighbouring Mo", "isotope": "79Br", "quadrupole_coupling_size_MHz": 199, "highest_NQR_line_MHz": 102}}}, "structure": {"cell": {"a": 9.834, "b": 8.652, "c": 11.628, "beta": 96.54}, "sites": [["K", "4e", 0, 0.5095, 0.25], ["Mo", "4c", 0.25, 0.25, 0], ["Br", "8f", 0.0176, 0.1679, 0.915], ["Br", "8f", 0.1752, 0.469, 0.5081], ["Br", "8f", 0.1854, 0.1987, 0.2017]], "relaxed_in": "r²SCAN+U+rVV10 (U = 2.7 eV on Mo)", "starting_structure": "a calculated one from the Alexandria database"}, "ground_state": {"method": "r²SCAN+U+rVV10", "program": "dft", "energy_above_hull_meV_per_atom": 106, "magnetic_order": "ferromagnetic", "kind_of_order_is_decided_in_this_method": false}, "notes_on_the_results": {"notes": ["By Löwdin's projections, Br1's p orbital along the axis of Vzz holds 1.63 electrons, and the two across it 1.80 each on average; Br2's p orbital along the axis of Vzz holds 1.62 electrons, and the two across it 1.85 each on average; Br3's p orbital along the axis of Vzz holds 1.63 electrons, and the two across it 1.87 each on average. These counts move charge from anions to cations, so they compare only between sites with like neighbours, and to about 0.03 electron. In our tests such counts followed large changes of a gradient, but not always those of about 10%.", "At K and Mo, a coarser mesh of k-points may change the gradient by up to a quarter, or by 0.04 × 10²¹ V/m² where it is small.", "Where the asymmetry is near 1, Vzz's sign and axis say little.", "The remaining notes are on the crystal's structure and ground state.", "The magnetic order is undecided, since the lowest states are too close to rank with confidence.", "The electrons with a U may settle in several states, and this is the lowest that a search found in this cell.", "The crystal comes out as a metal with its U, which suits insulators: a U favours moments, and an order of charges or orbitals that would open a gap can be missed."]}, "run_times": {"this_property": ["r²SCAN+U+rVV10 single point with electric field gradients, 2 runs (16 atoms, spin-polarised): 87 s (192 k-points) and 2.4 min (400 k-points) on 16 vCPUs (Intel Xeon).", "r²SCAN+U+rVV10 single point (16 atoms, 200 k-points, spin-polarised): 92 s on 16 vCPUs (Intel Xeon).", "Together these used 86 vCPU-minutes."]}}